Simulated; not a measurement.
{"material": "amorphous SiO₂/largely crystalline HfO₂ with an oxide layer of 50% Sc and 50% Te", "family": "dipole layers between amorphous silica and largely crystalline hafnia", "design": {"dopant": "Sc", "codopant": "Te", "share": 50}, "added_cations_1e14_per_cm2": {"Sc": 3.63, "Te": 3.63}, "method": "Learned potentials made this structure. NEP89 quenched the two films, and PET-MAD relaxed them, and then, with every mass set to 25 u, melted the middle of the stack at 5000 K, held it at 3200 K for 4.5 ps, cooled it to 1400 K in 9 ps and then to 100 K, and relaxed it. r²SCAN at 500 eV (PAW, Γ point, dipole correction) then relaxed it for up to 12 steps, towards 0.12 eV/Å. Atoms tagged 0 stayed where the potentials put them, and those tagged 2 moved as one body. The undoped stacks' and crystalline oxides' values were calculated beforehand in the DFT code, with the same PAW files. A threshold shift is the vacuum step of a blank, which is the same stack with a layer of HfO₂, less this stack's.", "check_against_measurements": "This method missed its check: for six elements, differences between mean shifts were 0.32 V off, where 0.25 was allowed and predicting no change gives 0.44. That supports a large change's direction, and not its size. The other quantities are unchecked. Measured with Sc alone, in other stacks: −0.05 V for a whole film of its oxide, with fixed charge taken out (Adachi et al., ECS Transactions 11(4), 157, 2007). No measured shift was compared for Te.", "limits": "There is no silicon channel, gate metal or fixed charge, and the layer was put at the interface by hand. The potentials have no explicit long-range electrostatics. PET-MAD's energies favour large dipoles more than r²SCAN's do, so it probably exaggerates differences between layers. The slab's free faces can set its gap. The melt's height is fixed by an assumed volume for each oxide, which the added thickness mostly repeats.", "note": "This is one small glass. Its step scatters from glass to glass by 0.6 to 1.2 V, depending on the layer, so only the mean of many is a prediction. A state's shares are as the DFT code divides it among the atoms, and another division would give other shares.", "zero_of_the_shifts": "The blank only adds HfO₂ to HfO₂, which should shift nothing, yet its vacuum step lies 0.26 ± 0.05 V from that of the stack with no layer, for an unknown cause. So the zero of these shifts is unsure by about that much, and those from the blank were mostly more negative than the measured ones.", "threshold_shift_of_all_cells_V": {"mean": -0.511, "standard_error": 0.065, "cells": 126, "mean_from_the_stack_with_no_layer": -0.248}, "r2SCAN": {"vacuum_step_hafnia_less_silica_eV": -0.73, "slab_gap_eV": 3.193, "highest_filled_state_shares": {"O": 0.95, "Si": 0.0, "Hf": 0.05, "Sc": 0.0, "Te": 0.0}, "lowest_empty_state_shares": {"O": 0.41, "Si": 0.0, "Hf": 0.02, "Sc": 0.05, "Te": 0.52}, "threshold_shift_V": -0.966, "largest_force_left_eV_per_angstrom": 0.112, "dopants": {"Sc": {"effective_coordination_number": 5.03, "oxygen_bond_angstrom": 2.069, "share_of_its_oxygens_on_Si": 0.29, "share_of_its_oxygens_on_Hf": 0.71}, "Te": {"effective_coordination_number": 3.01, "oxygen_bond_angstrom": 1.878, "share_of_its_oxygens_on_Si": 0.18, "share_of_its_oxygens_on_Hf": 0.64}}, "Si_O_Si_bridges": 43, "oxygens_on_one_Si": 10, "O_O_bonds": 0}, "structure_from_the_learned_potentials": {"cell_angstrom": [10.5, 10.5, 29.0], "elements": "O O O O O Si Si O O O O O O O Si O O Si O O O Si Si Si Si O O Si O O O Si O Si O O O O O O O Si O O O Si O Si O O Si Si O O Si O Si O O Si Si O O O Si O Si O O Si O Si O O O O Hf Hf O Hf Hf O O O O O O O O Hf O O Hf Hf O Hf O Hf Hf O O O Hf O Hf Hf O Hf O Hf O O O O Hf O Hf Hf O Hf O Hf O Hf O O O O O O O O O O O O O O O Hf Hf Hf O O O O Sc O Te O O O O O O Sc Sc Sc O Te O Te O Te O O", "tags": "0001000011000001111000010111010011111001001001101011111011010011100111102112122122111112222121222111112112221121221212221112111222121122212121121111111111111111111111", "positions_angstrom": [[8.595, 2.858, 5.003], [7.49, 2.323, 7.313], [4.572, 2.184, 7.598], [3.916, 4.146, 12.163], [8.938, 7.068, 8.254], [7.246, 3.088, 5.904], [4.482, 1.883, 6.008], [7.182, 4.684, 6.187], [7.743, 3.206, 11.653], [4.765, 0.136, 9.209], [0.291, 10.341, 7.668], [3.583, 8.041, 5.551], [9.866, 8.601, 5.961], [5.073, 6.066, 6.115], [10.054, 2.414, 5.605], [9.995, 4.492, 11.351], [1.751, 5.636, 11.842], [4.947, 1.715, 9.098], [3.929, 2.531, 10.059], [5.875, 2.416, 5.324], [7.478, 7.368, 6.153], [3.532, 6.531, 6.155], [8.811, 2.454, 8.235], [4.015, 8.395, 11.906], [6.568, 6.095, 6.69], [8.788, 3.718, 9.187], [3.945, 8.472, 10.253], [3.927, 2.588, 11.675], [2.935, 6.519, 7.676], [3.39, 5.224, 9.836], [10.207, 0.818, 5.267], [3.209, 9.513, 6.139], [2.714, 1.786, 12.306], [9.174, 8.329, 10.908], [10.269, 0.792, 12.623], [2.011, 10.126, 16.586], [9.028, 1.151, 9.169], [2.65, 5.409, 5.342], [6.499, 6.269, 8.311], [6.43, 1.953, 9.79], [4.184, 0.282, 5.763], [2.167, 3.931, 5.882], [0.911, 5.59, 9.324], [8.343, 9.506, 7.78], [10.048, 2.59, 7.215], [7.696, 6.713, 9.298], [5.394, 1.997, 12.18], [9.527, 10.202, 8.677], [7.754, 5.581, 10.452], [0.786, 3.398, 5.179], [3.34, 5.479, 11.445], [2.335, 1.064, 16.008], [9.971, 9.391, 9.986], [5.293, 9.068, 12.642], [0.463, 5.712, 10.873], [2.064, 4.099, 7.517], [3.438, 9.694, 9.296], [2.213, 10.441, 10.014], [1.741, 9.798, 5.543], [8.544, 4.209, 10.686], [8.673, 8.107, 6.985], [3.147, 9.31, 7.741], [10.131, 7.055, 11.089], [7.193, 6.679, 16.81], [8.882, 10.498, 12.85], [3.262, 2.797, 5.478], [2.335, 5.307, 8.588], [7.712, 8.03, 10.256], [7.636, 0.646, 11.984], [6.813, 1.893, 11.376], [9.034, 8.969, 12.351], [0.245, 10.005, 6.077], [3.952, 2.743, 23.93], [5.07, 2.761, 20.307], [7.826, 6.347, 19.926], [1.511, 2.742, 23.991], [8.928, 1.019, 19.779], [2.66, 4.492, 23.565], [9.16, 7.992, 21.976], [6.196, 9.842, 18.397], [0.072, 6.241, 22.466], [9.201, 9.747, 23.927], [5.056, 6.258, 20.354], [9.92, 9.68, 16.496], [9.864, 7.656, 18.045], [4.732, 9.756, 20.269], [7.537, 4.416, 18.317], [9.2, 2.746, 23.929], [6.759, 2.744, 23.984], [2.659, 0.992, 23.564], [6.44, 0.994, 22.166], [5.928, 3.08, 16.496], [7.906, 4.493, 23.558], [1.11, 6.205, 18.69], [1.51, 9.74, 23.989], [0.073, 2.744, 22.46], [9.163, 1.0, 21.973], [1.121, 2.817, 18.652], [3.72, 1.116, 19.909], [7.535, 1.18, 17.985], [10.315, 4.483, 18.412], [2.55, 2.806, 20.12], [2.659, 7.99, 23.566], [3.898, 1.011, 15.48], [0.846, 9.738, 18.186], [5.321, 6.244, 22.456], [6.436, 4.494, 22.167], [7.907, 7.993, 23.558], [5.026, 8.119, 15.338], [6.286, 2.861, 18.576], [3.912, 0.994, 21.979], [5.014, 1.01, 18.351], [6.76, 6.244, 23.982], [3.953, 9.746, 23.936], [8.863, 7.98, 16.298], [3.911, 7.998, 21.979], [3.82, 7.881, 19.859], [7.909, 0.994, 23.556], [1.188, 0.993, 22.175], [0.075, 9.741, 22.46], [10.349, 6.271, 20.336], [8.888, 4.513, 19.818], [2.066, 8.242, 18.81], [5.322, 2.744, 22.457], [2.09, 2.302, 16.967], [5.008, 4.538, 18.413], [7.767, 2.672, 20.069], [1.186, 4.494, 22.179], [1.512, 6.241, 23.997], [3.955, 6.244, 23.933], [10.254, 9.764, 20.135], [6.76, 9.744, 23.984], [5.282, 8.004, 18.41], [2.0, 0.58, 19.128], [9.157, 4.5, 21.974], [3.908, 4.498, 21.976], [9.201, 6.243, 23.938], [2.572, 6.249, 20.141], [1.188, 7.988, 22.178], [8.613, 0.684, 16.323], [5.321, 9.745, 22.461], [3.66, 4.526, 19.871], [10.294, 2.644, 20.305], [6.437, 7.995, 22.167], [2.64, 9.031, 12.489], [7.673, 9.685, 19.692], [6.324, 6.073, 18.674], [9.98, 6.812, 15.067], [1.237, 6.152, 14.951], [8.417, 10.243, 14.368], [2.247, 4.545, 18.401], [10.086, 1.174, 18.055], [0.851, 4.256, 15.116], [4.107, 6.738, 12.096], [1.415, 1.343, 14.647], [6.288, 9.459, 14.275], [9.005, 7.965, 19.963], [1.701, 0.13, 11.88], [7.468, 7.655, 14.444], [5.198, 2.331, 14.992], [6.453, 0.954, 14.945], [0.227, 2.68, 14.028], [9.366, 2.268, 15.24], [6.098, 6.613, 15.238], [7.324, 9.435, 16.677], [1.706, 6.539, 16.675]]}, "structure_after_r2SCAN": {"cell_angstrom": [10.5, 10.5, 29.0], "elements": "O O O O O Si Si O O O O O O O Si O O Si O O O Si Si Si Si O O Si O O O Si O Si O O O O O O O Si O O O Si O Si O O Si Si O O Si O Si O O Si Si O O O Si O Si O O Si O Si O O O O Hf Hf O Hf Hf O O O O O O O O Hf O O Hf Hf O Hf O Hf Hf O O O Hf O Hf Hf O Hf O Hf O O O O Hf O Hf Hf O Hf O Hf O Hf O O O O O O O O O O O O O O O Hf Hf Hf O O O O Sc O Te O O O O O O Sc Sc Sc O Te O Te O Te O O", "tags": "0001000011000001111000010111010011111001001001101011111011010011100111102112122122111112222121222111112112221121221212221112111222121122212121121111111111111111111111", "positions_angstrom": [[8.595, 2.858, 5.003], [7.49, 2.323, 7.313], [4.572, 2.184, 7.598], [3.786, 4.124, 12.182], [8.938, 7.068, 8.254], [7.246, 3.088, 5.904], [4.482, 1.883, 6.008], [7.182, 4.684, 6.187], [7.73, 3.189, 11.638], [4.69, 0.146, 9.262], [0.291, 10.341, 7.668], [3.583, 8.041, 5.551], [9.866, 8.601, 5.961], [5.073, 6.066, 6.115], [10.054, 2.414, 5.605], [9.976, 4.494, 11.318], [1.696, 5.673, 11.825], [4.886, 1.72, 9.111], [3.853, 2.536, 10.056], [5.875, 2.416, 5.324], [7.478, 7.368, 6.153], [3.532, 6.531, 6.155], [8.811, 2.454, 8.235], [3.834, 8.39, 11.881], [6.568, 6.095, 6.69], [8.759, 3.728, 9.17], [3.81, 8.45, 10.234], [3.852, 2.567, 11.676], [2.935, 6.519, 7.676], [3.37, 5.218, 9.845], [10.207, 0.818, 5.267], [3.209, 9.513, 6.139], [2.694, 1.681, 12.305], [9.118, 8.34, 10.927], [10.045, 0.738, 12.775], [1.336, 10.121, 16.572], [9.03, 1.154, 9.164], [2.65, 5.409, 5.342], [6.499, 6.269, 8.311], [6.37, 1.985, 9.774], [4.184, 0.282, 5.763], [2.167, 3.931, 5.882], [0.9, 5.611, 9.301], [8.343, 9.506, 7.78], [10.048, 2.59, 7.215], [7.69, 6.718, 9.298], [5.348, 2.065, 12.174], [9.527, 10.202, 8.677], [7.738, 5.588, 10.455], [0.786, 3.398, 5.179], [3.276, 5.474, 11.455], [1.84, 1.041, 16.09], [9.926, 9.418, 10.024], [5.052, 9.155, 12.611], [0.426, 5.731, 10.843], [2.064, 4.099, 7.517], [3.36, 9.707, 9.304], [2.122, 10.459, 9.998], [1.741, 9.798, 5.543], [8.518, 4.208, 10.675], [8.673, 8.107, 6.985], [3.147, 9.31, 7.741], [10.079, 7.064, 11.068], [6.521, 6.632, 16.777], [8.635, 10.432, 12.892], [3.262, 2.797, 5.478], [2.335, 5.307, 8.588], [7.675, 8.044, 10.234], [7.522, 0.609, 11.892], [6.746, 1.908, 11.358], [8.931, 8.924, 12.387], [0.245, 10.005, 6.077], [3.225, 2.706, 23.939], [4.374, 2.73, 20.312], [7.119, 6.32, 19.909], [0.783, 2.705, 24.0], [8.244, 0.986, 19.781], [1.932, 4.455, 23.574], [8.432, 7.954, 21.985], [5.523, 9.803, 18.353], [-0.656, 6.204, 22.475], [8.473, 9.71, 23.936], [4.359, 6.223, 20.342], [9.267, 9.607, 16.563], [9.195, 7.559, 18.071], [4.052, 9.72, 20.273], [6.854, 4.382, 18.324], [8.472, 2.709, 23.938], [6.031, 2.707, 23.992], [1.931, 0.954, 23.573], [5.712, 0.957, 22.174], [5.317, 3.087, 16.466], [7.178, 4.456, 23.567], [0.423, 6.172, 18.718], [0.783, 9.703, 23.998], [-0.654, 2.706, 22.469], [8.435, 0.963, 21.982], [0.441, 2.784, 18.674], [3.048, 1.085, 19.924], [6.882, 1.14, 17.962], [9.624, 4.443, 18.423], [1.859, 2.767, 20.135], [1.932, 7.953, 23.575], [3.445, 0.888, 15.695], [0.194, 9.707, 18.212], [4.594, 6.207, 22.465], [5.708, 4.457, 22.176], [7.179, 7.956, 23.567], [4.484, 8.067, 15.21], [5.607, 2.823, 18.579], [3.184, 0.957, 21.988], [4.359, 0.976, 18.367], [6.032, 6.207, 23.991], [3.225, 9.709, 23.945], [8.24, 7.9, 16.327], [3.183, 7.961, 21.988], [3.142, 7.849, 19.865], [7.181, 0.957, 23.565], [0.46, 0.956, 22.184], [-0.653, 9.704, 22.469], [9.639, 6.223, 20.351], [8.194, 4.487, 19.822], [1.392, 8.213, 18.828], [4.594, 2.706, 22.466], [1.563, 2.249, 17.077], [4.319, 4.486, 18.41], [7.062, 2.625, 20.067], [0.458, 4.457, 22.188], [0.785, 6.204, 24.006], [3.228, 6.207, 23.942], [9.552, 9.732, 20.126], [6.033, 9.707, 23.993], [4.597, 7.98, 18.389], [1.328, 0.525, 19.164], [8.43, 4.462, 21.983], [3.181, 4.461, 21.985], [8.473, 6.206, 23.947], [1.879, 6.222, 20.157], [0.46, 7.951, 22.186], [8.031, 0.658, 16.342], [4.594, 9.708, 22.47], [2.968, 4.494, 19.878], [9.594, 2.601, 20.309], [5.71, 7.958, 22.176], [2.417, 8.981, 12.416], [6.987, 9.632, 19.645], [5.624, 6.036, 18.648], [9.388, 6.746, 15.119], [0.652, 6.152, 14.993], [7.974, 10.198, 14.342], [1.552, 4.515, 18.42], [9.428, 1.156, 18.056], [0.321, 4.264, 15.14], [4.032, 6.743, 12.106], [1.186, 1.535, 14.635], [5.88, 9.452, 14.345], [8.3, 7.924, 19.975], [1.537, 0.119, 11.856], [6.968, 7.6, 14.429], [4.624, 2.224, 15.023], [5.99, 0.963, 14.974], [-0.209, 2.646, 14.054], [8.992, 2.148, 15.282], [5.548, 6.57, 15.131], [6.687, 9.4, 16.608], [1.087, 6.519, 16.718]]}, "run_times": ["melt and quench of 2 cells with the learned potential PET-MAD, 64 runs (166 atoms): 2,055 to 4,814 s each on 4 vCPUs (AMD EPYC, Intel Xeon).", "r²SCAN relaxation, 128 runs (166 atoms): 116 to 928 s each on 16 vCPUs (AMD EPYC, Intel Xeon).", "HSE06 single point, 4 runs (166 atoms): 445 to 542 s each on 16 vCPUs (AMD EPYC)."]}